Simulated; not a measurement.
{"formula": "Rb2NaBr3", "space_group": "C2/c", "property": "Bader charges", "method": {"name": "r²SCAN+rVV10, with Bader's analysis of the density", "program": "our DFT code", "known_error": "In our tests on over 100 crystals, our DFT code's and VASP's mean charges of an element differed by 0.01 e in the median, and by about 0.3 e at most, in perchlorates, where our DFT code's match a calculation with all the electrons."}, "notes": ["A Bader charge is not an oxidation state: in a salt it's usually smaller, and in an alloy it also counts how the atoms share the space.", "Our own script averages the atoms' charges, and gives any maximum of the density on a bond between two like atoms of a non-metal or metalloid to those atoms.", "The remaining notes are on the crystal's structure and ground state.", "The gap of a halide in r²SCAN+rVV10 is typically 25 to 35% too narrow, by our tests."], "values": {"mean_charges_e": {"Rb": 0.83, "Na": 0.89, "Br": -0.85}, "mean_basin_volumes_Å3": {"Rb": 28.7, "Na": 10.9, "Br": 47.5}}, "structure": {"cell": {"a": 14.74, "b": 6.669, "c": 9.065, "beta": 107.91}, "sites": [["Rb", "8f", 0.1725, 0.0002, 0.0863], ["Na", "4e", 0, 0.5216, 0.25], ["Br", "4e", 0, 0.9824, 0.25], ["Br", "8f", 0.1435, 0.4998, 0.5717]], "relaxed_in": "r²SCAN+rVV10", "starting_structure": "a calculated one from the Alexandria database"}, "ground_state": {"method": "r²SCAN+rVV10", "program": "our DFT code", "energy_above_hull_meV_per_atom": 39, "magnetic_order": "none"}, "run_times": {"this_property": ["Our DFT code, r²SCAN+rVV10 single point with Bader charges (12 atoms, 108 k-points): 8 s on 16 vCPUs (AMD EPYC)."]}}